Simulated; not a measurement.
{"material": "amorphous SiO₂/largely crystalline HfO₂ with an oxide layer of 75% Dy and 25% Cs", "family": "dipole layers between amorphous silica and largely crystalline hafnia", "design": {"dopant": "Dy", "codopant": "Cs", "share": 25}, "added_cations_1e14_per_cm2": {"Cs": 1.81, "Dy": 5.44}, "method": "Learned potentials made this structure. NEP89 quenched the two films, and PET-MAD relaxed them, and then, with every mass set to 25 u, melted the middle of the stack at 5000 K, held it at 3200 K for 4.5 ps, cooled it to 1400 K in 9 ps and then to 100 K, and relaxed it. r²SCAN in our DFT code at 500 eV (PAW, Γ point, dipole correction) then relaxed it for up to 12 steps, towards 0.12 eV/Å. Atoms tagged 0 stayed where the potentials put them, and those tagged 2 moved as one body. The undoped stacks' and crystalline oxides' values were calculated beforehand in our DFT code, with the same PAW files. A threshold shift is the vacuum step of a blank, which is the same stack with a layer of HfO₂, less this stack's. The learned potential is poor for open 4f shells, so it melted Y in place of Dy, and only the DFT relaxation tells the two apart. There Dy is trivalent, with its 4f electrons held in the core, so their levels are left out of the gap.", "check_against_measurements": "This method missed its check: for six elements, differences between mean shifts were 0.32 V off, where 0.25 was allowed and predicting no change gives 0.44. That supports a large change's direction, and not its size. The other quantities are unchecked. No measured shift was compared for Cs. Measured with Dy alone, in other stacks: about −0.25 V from a 1 nm cap, of which an unknown share reached the interface (Van Elshocht et al., Journal of Vacuum Science and Technology B 27, 209, 2009).", "limits": "There is no silicon channel, gate metal or fixed charge, and the layer was put at the interface by hand. The potentials have no explicit long-range electrostatics. PET-MAD's energies favour large dipoles more than r²SCAN's do, so it probably exaggerates differences between layers. The slab's free faces can set its gap. The melt's height is fixed by an assumed volume for each oxide, which the added thickness mostly repeats.", "note": "This is one small glass. Its step scatters from glass to glass by 0.6 to 1.2 V, depending on the layer, so only the mean of many is a prediction. A state's shares are as our DFT code divides it among the atoms, and another division would give other shares.", "caution": "Some of these results are doubtful; see the notes after them.", "zero_of_the_shifts": "The blank only adds HfO₂ to HfO₂, which should shift nothing, yet its vacuum step lies 0.26 ± 0.05 V from that of the stack with no layer, for an unknown cause. So the zero of these shifts is unsure by about that much, and those from the blank were mostly more negative than the measured ones.", "threshold_shift_of_all_cells_V": {"mean": -0.76, "standard_error": 0.079, "cells": 125, "mean_from_the_stack_with_no_layer": -0.489}, "r2SCAN": {"vacuum_step_hafnia_less_silica_eV": -0.695, "slab_gap_eV": 4.297, "highest_filled_state_shares": {"O": 0.96, "Si": 0.0, "Hf": 0.04, "Dy": 0.0, "Cs": 0.0}, "lowest_empty_state_shares": {"O": 0.41, "Si": 0.0, "Hf": 0.59, "Dy": 0.0, "Cs": 0.0}, "threshold_shift_V": -0.995, "largest_force_left_eV_per_angstrom": 0.1, "dopants": {"Cs": {"effective_coordination_number": 5.23, "oxygen_bond_angstrom": 3.101, "share_of_its_oxygens_on_Si": 0.73, "share_of_its_oxygens_on_Hf": 0.18}, "Dy": {"effective_coordination_number": 5.22, "oxygen_bond_angstrom": 2.256, "share_of_its_oxygens_on_Si": 0.5, "share_of_its_oxygens_on_Hf": 0.54}}, "Si_O_Si_bridges": 41, "oxygens_on_one_Si": 14, "O_O_bonds": 0}, "structure_from_the_learned_potentials": {"cell_angstrom": [10.5, 10.5, 30.0], "elements": "O O O O O O O O O Si O O Si Si O Si Si Si O O O O O O O Si O O O O O Si O O O O O O O O O O Si Si Si O Si O O O Si O O O Si Si O O Si Si Si O Si O Si Si O O Si O Si Si O Hf O O O O O O O Hf Hf O O O Hf Hf O Hf O O O Hf Hf O Hf O O O Hf O O O O O O Hf O O O O Hf O O Hf O Hf Hf O O O O Hf O Hf O O O O O Hf O Hf Hf O Hf Hf O Hf O Hf O O Dy Dy O O O O O O O Dy Dy O Cs Dy O Cs O Dy", "tags": "100100010010101110101101110110001101111000110010000000101110111110110000222121121221112121122211111112121211212221111122122112111222221221222122111111111111111111", "positions_angstrom": [[0.893, 2.397, 10.44], [7.977, 2.748, 7.121], [0.426, 9.484, 7.704], [2.379, 9.173, 12.628], [2.584, 2.646, 5.994], [4.185, 0.449, 6.455], [9.515, 9.741, 5.517], [1.634, 5.734, 10.14], [2.039, 4.202, 8.02], [7.746, 1.691, 8.317], [0.033, 10.178, 12.469], [6.371, 1.012, 7.86], [2.162, 1.506, 9.731], [0.568, 9.525, 6.077], [8.339, 8.271, 17.202], [5.428, 5.51, 9.871], [1.666, 5.666, 11.741], [9.56, 9.828, 8.491], [6.421, 9.688, 10.486], [1.297, 8.131, 5.58], [8.268, 5.505, 12.94], [3.506, 2.159, 10.253], [8.597, 4.931, 5.88], [8.969, 8.01, 12.144], [7.43, 1.762, 9.961], [0.981, 2.699, 12.053], [0.085, 3.268, 6.492], [7.246, 8.593, 14.734], [5.956, 7.095, 9.877], [8.351, 9.051, 7.736], [9.152, 0.88, 8.321], [5.559, 10.349, 7.113], [1.91, 1.436, 12.652], [0.176, 6.034, 12.272], [2.138, 6.81, 7.756], [1.842, 0.037, 10.437], [8.677, 6.103, 10.366], [5.863, 1.208, 12.106], [1.904, 4.089, 12.237], [9.245, 4.48, 8.464], [2.243, 1.184, 8.146], [7.773, 6.522, 7.831], [9.073, 6.383, 11.909], [3.58, 8.147, 12.165], [9.147, 3.828, 6.956], [1.614, 5.299, 5.697], [3.909, 1.771, 15.159], [8.038, 7.598, 5.494], [1.598, 0.23, 5.744], [6.657, 4.666, 9.091], [1.607, 3.85, 6.502], [4.051, 5.562, 9.014], [10.165, 6.702, 6.86], [6.602, 9.758, 5.973], [6.908, 0.646, 11.033], [1.216, 6.734, 6.42], [7.593, 1.223, 14.672], [4.816, 8.338, 13.134], [5.382, 8.624, 9.794], [2.69, 1.112, 6.577], [8.562, 8.229, 15.568], [2.828, 6.655, 12.306], [9.3, 9.472, 11.606], [3.975, 8.515, 10.621], [1.626, 10.438, 12.026], [8.066, 5.465, 9.011], [5.173, 4.83, 11.297], [9.64, 9.42, 10.046], [8.619, 6.443, 6.458], [5.19, 9.317, 8.345], [2.451, 5.576, 8.768], [8.099, 9.102, 6.124], [5.574, 3.978, 22.688], [4.104, 7.479, 24.076], [2.809, 2.232, 24.451], [7.068, 9.263, 20.9], [5.251, 9.228, 24.501], [9.44, 6.7, 19.593], [2.723, 0.524, 19.395], [8.104, 3.98, 22.498], [7.859, 4.222, 19.077], [6.691, 5.728, 22.979], [1.44, 2.232, 22.976], [6.982, 2.417, 20.86], [5.627, 3.443, 18.139], [1.214, 9.246, 20.855], [1.441, 9.23, 22.974], [2.582, 4.023, 20.323], [0.002, 2.228, 24.502], [4.17, 0.438, 20.72], [2.469, 3.492, 18.401], [2.81, 9.233, 24.448], [2.808, 5.735, 24.45], [4.104, 0.478, 24.078], [9.164, 3.643, 20.395], [4.231, 2.661, 20.4], [5.894, 3.979, 20.0], [5.201, 1.664, 16.203], [2.761, 7.374, 19.06], [6.036, 7.388, 19.171], [9.436, 0.965, 14.313], [2.854, 7.48, 22.491], [4.318, 9.061, 21.008], [5.249, 5.728, 24.501], [1.413, 2.354, 20.895], [8.058, 5.731, 24.455], [9.408, 1.733, 20.374], [9.55, 9.87, 17.688], [0.324, 3.981, 22.689], [9.352, 9.789, 19.697], [0.325, 7.481, 22.688], [0.002, 9.23, 24.501], [9.355, 7.48, 24.081], [6.86, 5.709, 20.943], [0.409, 0.98, 18.077], [7.682, 7.439, 20.282], [0.493, 8.479, 18.059], [0.705, 0.601, 20.042], [4.103, 3.978, 24.079], [8.104, 0.48, 22.497], [8.006, 0.784, 18.009], [8.06, 2.232, 24.456], [8.106, 7.479, 22.497], [0.9, 2.915, 17.192], [1.398, 5.667, 20.795], [6.692, 2.23, 22.981], [5.633, 0.605, 19.39], [10.152, 2.698, 12.987], [4.256, 5.245, 20.345], [2.854, 0.481, 22.492], [5.576, 0.48, 22.689], [9.357, 0.479, 24.08], [0.325, 0.48, 22.685], [1.439, 5.732, 22.975], [4.342, 7.297, 20.174], [5.251, 2.229, 24.506], [6.692, 9.23, 22.978], [7.634, 0.544, 20.032], [5.578, 7.479, 22.688], [9.354, 3.98, 24.083], [8.06, 9.233, 24.454], [0.913, 7.579, 19.777], [2.852, 3.98, 22.494], [0.001, 5.73, 24.504], [4.045, 1.945, 18.094], [5.932, 10.141, 13.928], [0.386, 4.631, 16.297], [4.151, 2.981, 14.122], [10.351, 3.856, 18.781], [8.171, 0.094, 12.007], [8.059, 4.317, 16.058], [2.621, 2.013, 16.191], [10.027, 2.092, 15.731], [7.189, 2.44, 16.765], [9.211, 5.535, 17.558], [9.315, 6.804, 15.35], [2.377, 8.531, 15.88], [9.534, 4.622, 14.52], [3.955, 0.305, 14.478], [5.728, 5.819, 14.395], [9.59, 9.65, 15.421], [4.41, 2.935, 11.997]]}, "structure_after_r2SCAN": {"cell_angstrom": [10.5, 10.5, 30.0], "elements": "O O O O O O O O O Si O O Si Si O Si Si Si O O O O O O O Si O O O O O Si O O O O O O O O O O Si Si Si O Si O O O Si O O O Si Si O O Si Si Si O Si O Si Si O O Si O Si Si O Hf O O O O O O O Hf Hf O O O Hf Hf O Hf O O O Hf Hf O Hf O O O Hf O O O O O O Hf O O O O Hf O O Hf O Hf Hf O O O O Hf O Hf O O O O O Hf O Hf Hf O Hf Hf O Hf O Hf O O Dy Dy O O O O O O O Dy Dy O Cs Dy O Cs O Dy", "tags": "100100010010101110101101110110001101111000110010000000101110111110110000222121121221112121122211111112121211212221111122122112111222221221222122111111111111111111", "positions_angstrom": [[1.001, 2.47, 10.371], [7.977, 2.748, 7.121], [0.426, 9.484, 7.704], [2.462, 9.266, 12.656], [2.584, 2.646, 5.994], [4.185, 0.449, 6.455], [9.515, 9.741, 5.517], [1.652, 5.793, 10.135], [2.039, 4.202, 8.02], [7.746, 1.691, 8.317], [0.104, 10.238, 12.43], [6.371, 1.012, 7.86], [2.242, 1.538, 9.715], [0.568, 9.525, 6.077], [8.662, 8.543, 17.214], [5.444, 5.564, 9.841], [1.728, 5.755, 11.736], [9.56, 9.828, 8.491], [6.514, 9.711, 10.439], [1.297, 8.131, 5.58], [8.306, 5.567, 12.905], [3.603, 2.183, 10.196], [8.597, 4.931, 5.88], [9.013, 8.061, 12.129], [7.449, 1.804, 9.948], [1.073, 2.797, 11.97], [0.085, 3.268, 6.492], [7.343, 8.815, 14.835], [5.982, 7.131, 9.815], [8.351, 9.051, 7.736], [9.152, 0.88, 8.321], [5.559, 10.349, 7.113], [1.935, 1.524, 12.632], [0.22, 6.094, 12.255], [2.138, 6.81, 7.756], [1.923, 0.087, 10.443], [8.702, 6.14, 10.338], [5.935, 1.23, 12.077], [1.982, 4.177, 12.194], [9.245, 4.48, 8.464], [2.243, 1.184, 8.146], [7.773, 6.522, 7.831], [9.109, 6.441, 11.877], [3.665, 8.237, 12.212], [9.147, 3.828, 6.956], [1.614, 5.299, 5.697], [4.074, 1.965, 14.996], [8.038, 7.598, 5.494], [1.598, 0.23, 5.744], [6.657, 4.666, 9.091], [1.607, 3.85, 6.502], [4.051, 5.562, 9.014], [10.165, 6.702, 6.86], [6.602, 9.758, 5.973], [6.976, 0.66, 11.012], [1.216, 6.734, 6.42], [7.779, 1.443, 14.533], [4.897, 8.452, 13.186], [5.432, 8.662, 9.797], [2.69, 1.112, 6.577], [8.73, 8.468, 15.559], [2.877, 6.756, 12.299], [9.369, 9.514, 11.597], [4.059, 8.587, 10.665], [1.702, 10.509, 12.029], [8.066, 5.465, 9.011], [5.233, 4.957, 11.297], [9.694, 9.43, 10.036], [8.619, 6.443, 6.458], [5.19, 9.317, 8.345], [2.451, 5.576, 8.768], [8.099, 9.102, 6.124], [5.986, 4.398, 22.403], [4.516, 7.899, 23.79], [3.221, 2.652, 24.166], [7.443, 9.666, 20.616], [5.663, 9.648, 24.216], [9.821, 7.026, 19.382], [3.111, 0.92, 19.165], [8.516, 4.4, 22.213], [8.202, 4.627, 18.812], [7.103, 6.148, 22.694], [1.852, 2.651, 22.691], [7.382, 2.851, 20.575], [5.954, 3.817, 17.838], [1.603, 9.646, 20.592], [1.853, 9.65, 22.688], [2.958, 4.432, 20.044], [0.414, 2.648, 24.217], [4.588, 0.852, 20.459], [2.798, 3.907, 18.121], [3.222, 9.653, 24.163], [3.22, 6.154, 24.164], [4.516, 0.898, 23.793], [9.484, 4.046, 20.156], [4.607, 3.079, 20.114], [6.255, 4.396, 19.698], [5.428, 1.846, 15.964], [3.126, 7.794, 18.858], [6.324, 7.793, 18.911], [9.609, 1.17, 14.176], [3.266, 7.9, 22.206], [4.733, 9.493, 20.795], [5.661, 6.148, 24.216], [1.813, 2.766, 20.623], [8.471, 6.151, 24.17], [9.798, 2.138, 20.125], [9.942, 10.204, 17.488], [0.736, 4.401, 22.404], [9.739, 10.146, 19.49], [0.737, 7.901, 22.403], [0.415, 9.65, 24.216], [9.767, 7.9, 23.796], [7.24, 6.133, 20.651], [0.76, 1.319, 17.87], [8.039, 7.86, 19.929], [0.862, 8.804, 17.82], [1.096, 0.999, 19.827], [4.515, 4.398, 23.794], [8.516, 0.9, 22.211], [8.408, 1.123, 17.782], [8.472, 2.652, 24.171], [8.518, 7.899, 22.212], [1.192, 3.249, 16.988], [1.794, 6.071, 20.532], [7.104, 2.65, 22.696], [6.033, 1.045, 19.114], [10.201, 2.832, 12.819], [4.629, 5.644, 20.043], [3.266, 0.9, 22.207], [5.988, 0.9, 22.404], [9.769, 0.899, 23.794], [0.738, 0.9, 22.4], [1.851, 6.152, 22.69], [4.686, 7.711, 19.993], [5.663, 2.649, 24.22], [7.104, 9.65, 22.693], [8.035, 0.944, 19.788], [5.99, 7.899, 22.403], [9.766, 4.399, 23.797], [8.472, 9.652, 24.169], [1.256, 7.955, 19.567], [3.264, 4.4, 22.209], [0.413, 6.15, 24.218], [4.346, 2.338, 17.862], [6.049, 10.32, 13.959], [0.679, 4.922, 16.028], [4.29, 3.17, 13.959], [10.7, 4.233, 18.555], [8.247, 0.146, 11.969], [8.346, 4.524, 15.919], [2.852, 2.294, 16.045], [10.262, 2.354, 15.529], [7.444, 2.668, 16.545], [9.526, 5.858, 17.324], [9.435, 7.038, 15.27], [2.921, 8.529, 15.916], [9.749, 4.741, 14.357], [4.035, 0.487, 14.354], [5.909, 5.955, 14.504], [9.744, 9.872, 15.296], [4.586, 3.015, 11.882]]}, "notes_on_the_results": {"known_limit": "Where our DFT code holds a lanthanide's 4f shell in the core, it uses pslibrary's PAW files with an added f projector. That projector was set by agreement with VASP, so a repeat in VASP isn't wholly independent. "}, "run_times": ["melt and quench of 2 cells with the learned potential PET-MAD, 64 runs (162 atoms): 1,912 to 5,877 s each on 4 vCPUs (AMD EPYC, Intel Xeon).", "r²SCAN relaxation in our DFT code, 126 runs (162 atoms): 134 to 1,678 s each on 16 vCPUs (AMD EPYC, Intel Xeon).", "HSE06 single point in our DFT code, 4 runs (162 atoms): 499 to 772 s each on 16 vCPUs (AMD EPYC)."]}